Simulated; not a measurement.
{"formula": "HgCoV2O7", "space_group": "C2", "property": "magnetic ground state among collinear orders", "method": {"name": "r²SCAN+U (U = 2.3 eV on Co and 1 eV on V)", "program": "dft", "known_error": "On oxides and halides with a U in our tests, it told rightly whether a magnet has a net moment or is an antiferromagnet in 158 of 184, missed measured ordered moments by 0.3 μB on average, and gave an order to 10 of 11 that really have none. Its competing phases and elements may have used any of our builds. Put on one zero, their energies agreed within 0.13 meV per atom in nine of ten, but about one magnetic run in fifty ended in another state."}, "notes": ["The moments are spins alone, and a site's is that within a sphere whose radius is about 0.4 of its atom's shortest bond.", "The values with spin–orbit coupling rest on a further run, with no atom moved and the spins started along c. All the others leave it out.", "In our tests on oxides, the gap in r²SCAN with a U missed measured ones by 0.5 eV on average, and was about as often too wide as too narrow."], "caution": "Some of these results are doubtful; see the notes after them.", "structure": {"cell": {"a": 7.109, "b": 8.608, "c": 4.898, "beta": 103.93}, "sites": [["Hg", "2a", 0, 0, 0], ["Co", "2a", 0, 0.389, 0], ["V", "4c", 0.2147, 0.7248, 0.4111], ["O", "2b", 0, 0.7909, 0.5], ["O", "4c", 0.112, 0.2084, 0.2808], ["O", "4c", 0.172, 0.5559, 0.2451], ["O", "4c", 0.2319, 0.3663, 0.8095]], "relaxed_in": "r²SCAN+U (U = 2.3 eV on Co and 1 eV on V)", "starting_structure": "a calculated one from the Open Quantum Materials Database"}, "values": {"magnetic_order": "antiferromagnetic", "kind_of_order_is_decided_in_this_method": true, "net_moment_μB_per_formula_unit": 0.0, "site_moments_μB": {"Co": [2.61, -2.61]}, "with_spin_orbit": {"sizes_of_spin_moments_μB": {"Co": 2.61}}, "without_it_on_the_same_k_points": {"sizes_of_spin_moments_μB": {"Co": 2.61}}, "list_of_orders": [{"order": "the ground state's order (spins opposed in all of the Co–Co pairs at 4.90 Å and all at 5.58 Å)", "energy_meV_per_magnetic_atom": -0.7}, {"order": "spins opposed in all of the Co–Co pairs at 4.90 Å and half at 5.58 Å", "energy_meV_per_magnetic_atom": -0.3}, {"order": "parallel spins", "energy_meV_per_magnetic_atom": 0}, {"order": "spins opposed in all of the Co–Co pairs at 4.90 Å and none at 5.58 Å", "energy_meV_per_magnetic_atom": 0.0}]}, "ground_state": {"method": "r²SCAN+U", "program": "dft", "energy_above_hull_meV_per_atom": 2}, "notes_on_the_results": {"notes": ["By their coarse meshes of k-points, the list's energies can be several meV off.", "Spins are opposed in all of the Co–Co pairs at 4.90 Å and in all at 5.58 Å.", "This is the lowest state found from seven collinear starts. The list's distances and energies, per Co, are from rougher runs with fewer k-points, on the structure relaxed from parallel spins. With the full k-points, and relaxed only where that promised a gain, this state lies 0.7 meV per Co below parallel spins. Relaxing this order promised next to no gain, so its structure is the one to which the parallel start relaxed. The list leaves out further states, from +0.3 up.", "The electrons with a U may settle in several states, and this is the lowest that a search found in this cell."]}}